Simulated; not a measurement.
{"formula": "C12H9GdN2O8", "space_group": "Cc", "property": "band gap and magnetic moments under pressure", "method": {"name": "r²SCAN+rVV10, from cells of slightly less and more volume with the shape and atoms relaxed, at 0 K", "program": "dft", "known_error": "In our tests of r²SCAN on nine mostly stiff crystals without moments, the gap's dE/d ln V was on average 1.0 eV from the measured one and its dE/dP 7 meV per GPa, though a soft crystal's error per GPa can be many times that, and those tests say nothing of a magnet's slopes."}, "notes": ["Its molecules, chains or layers are only weakly bound to one another, so the modulus, and any slope per GPa, is rough.", "The remaining notes are on the crystal's structure and ground state.", "The gap in r²SCAN+rVV10 is typically 20 to 30% too narrow, by our tests.", "r²SCAN+rVV10 can choose the wrong magnetic order, or give one to a crystal that really has none."], "caution": "Some of these results are doubtful; see the notes after them.", "values": {"gap_slope_with_pressure_meV_per_GPa": -25.2, "gap_slope_with_log_volume_eV": 0.64, "least_direct_gap_slope_with_log_volume_eV": 0.64, "log_moment_slope_with_log_volume": 0.0, "hydrostatic_bulk_modulus_GPa": 25.2}, "structure": {"cell": {"a": 17.571, "b": 10.232, "c": 7.278, "beta": 97.23}, "sites": [["N", "4a", 0, 0.0906, 0], ["N", "4a", 0.0276, 0.3217, 0.8662], ["H", "4a", 0.1172, 0.2152, 0.4132], ["H", "4a", 0.1102, 0.4042, 0.2329], ["H", "4a", 0.2054, 0.0943, 0.8815], ["H", "4a", 0.2281, 0.4547, 0.8023], ["H", "4a", 0.2386, 0.1379, 0.3235], ["H", "4a", 0.2594, 0.2243, 0.1585], ["H", "4a", 0.2823, 0.1988, 0.739], ["H", "4a", 0.3355, 0.0784, 0.7273], ["H", "4a", 0.488, 0.2645, 0.0255], ["Gd", "4a", 0.3944, 0.2397, 0.4553], ["C", "4a", 0.0131, 0.1415, 0.5025], ["C", "4a", 0.0361, 0.4449, 0.8118], ["C", "4a", 0.0691, 0.1057, 0.9421], ["C", "4a", 0.0837, 0.1301, 0.441], ["C", "4a", 0.0884, 0.2419, 0.8962], ["C", "4a", 0.107, 0.4965, 0.7826], ["C", "4a", 0.1139, 0.0065, 0.4123], ["C", "4a", 0.1639, 0.2898, 0.8805], ["C", "4a", 0.1711, 0.4191, 0.8189], ["C", "4a", 0.399, 0.4684, 0.1139], ["C", "4a", 0.465, 0.0241, 0.7798], ["C", "4a", 0.4734, 0.472, 0.0345], ["O", "4a", 0.1811, -0.0001, 0.3487], ["O", "4a", 0.2256, 0.2186, 0.9227], ["O", "4a", 0.2682, 0.2142, 0.2935], ["O", "4a", 0.3077, 0.1472, 0.6511], ["O", "4a", 0.36, 0.4279, 0.6096], ["O", "4a", 0.3808, 0.3626, 0.185], ["O", "4a", 0.4035, 0.0267, 0.3243], ["O", "4a", 0.4688, 0.1355, 0.7096]], "relaxed_in": "r²SCAN+rVV10", "starting_structure": "a measured one from the Crystallography Open Database"}, "ground_state": {"method": "r²SCAN+rVV10", "program": "dft", "energy_above_hull_meV_per_atom": 171, "band_gap_eV": 2.43, "magnetic_order": "ferromagnetic", "kind_of_order_is_decided_in_this_method": false}, "notes_on_the_results": {"notes": ["With 2% less and more volume (steps of 0.02 in ln V), and the shape and atoms relaxed, in the same magnetic order, the pressure changes by +0.53 and −0.48 GPa, which is a bulk modulus of 25.2 GPa. Each 1% of volume changes a by 0.32%, b by 0.14% and c by 0.52%, and the angles too.", "The r²SCAN+rVV10 gap changes by −14 meV when squeezed and by +11 meV when stretched, so dE/d ln V is 0.64 eV and dE/dP is −25.2 meV per GPa.", "The gap stays direct, so the least direct gap has nearly the same slope.", "The integral of the spin density's size, which is 0.22 μB per atom, changes by +0.01% when squeezed and by −0.01% when stretched, so d ln m/d ln V is 0.00. The net moment doesn't change.", "A slope of under 1 eV in the volume is within the method's error, so even its sign is unsure.", "The remaining notes are on the crystal's structure and ground state.", "The magnetic order is undecided, since the lowest states are too close to rank with confidence."]}, "run_times": {"this_property": ["r²SCAN+rVV10 relaxation in a fixed cell, 9 runs (64 atoms, 60 k-points, spin-polarised): from 98 s (1 step) to 6.9 min (9 steps) on 16 vCPUs, summing to 37 min.", "r²SCAN+rVV10 single point with band energies, 3 runs (64 atoms, 60 k-points, bands at 36 k-points, spin-polarised): 66 s to 3.8 min each on 16 vCPUs, summing to 6.5 min.", "Together these used 12 vCPU-hours."]}}